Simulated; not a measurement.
{"formula": "ErAu2In", "space_group": "Fm-3m", "property": "Mössbauer parameters", "of": {"nucleus": "197Au"}, "method": {"name": "r²SCAN", "program": "our DFT code", "known_error": "In our tests on ten salts, and no alloy, its splittings missed the measured ones by 0.4 mm/s on average, and by as much where they were small."}, "notes": ["The parameters are for atoms at rest. They are calculated with harder PAW data than usual. Velocities are for the γ ray of 77.3 keV.", "The line was fitted to shifts from −1.47 to +2.45 mm/s, so one outside that range may be further off.", "The values leave out spin–orbit coupling.", "The remaining notes are on the crystal's structure and ground state.", "Er is calculated as trivalent, with its 4f electrons held in the core, so their moment and levels are left out. Its PAW file is pslibrary's, regenerated with an added f projector that was set by agreement with VASP.", "The ground state's values with spin–orbit coupling are our DFT code's without it, plus the changes that VASP finds in r²SCAN, since our DFT code can't add it with our PAW files that hold 4f electrons in the core."], "values": {"sites": {"Au": {"isomer_shift_mm_per_s": null, "quadrupole_splitting_mm_per_s": 0}}}, "structure": {"cell": {"a": 6.896}, "sites": [["Er", "4a", 0, 0, 0], ["Au", "8c", 0.25, 0.25, 0.25], ["In", "4b", 0.5, 0.5, 0.5]], "relaxed_in": "r²SCAN", "starting_structure": "a measured one from the Crystallography Open Database"}, "ground_state": {"method": "r²SCAN", "program": "our DFT code", "energy_above_hull_meV_per_atom": 0, "magnetic_order_without_4f_moments": "none"}, "notes_on_the_results": {"notes": ["At Au the isomer shift comes out as +4.78 mm/s.", "By Löwdin's projections, Au's d orbitals hold 9.62 electrons. These counts move charge from anions to cations, so they compare only between sites with like neighbours, and to about 0.03 electron.", "The isomer shift is against a source in Pt, from the density at the nucleus by a straight line that is fitted to the measured shifts of 12 sites. It misses those by nearly a fifth of their range, so the shift isn't given as a value. Any hyperfine field from the 4f moments of Er is left out."]}, "run_times": {"this_property": ["Our DFT code, r²SCAN single point with electric field gradients, 2 runs (4 atoms, 800 eV cutoff): 25 s (17×17×17 k-mesh) and 47 s (23×23×23 k-mesh) on 4 vCPUs (AMD EPYC).", "Our DFT code, r²SCAN single point (4 atoms, 14×14×14 k-mesh): 15 s on 4 vCPUs (AMD EPYC).", "Together these used 5.8 vCPU-minutes."]}}